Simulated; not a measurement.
{"formula": "Ba3PtAu", "space_group": "Cmmm", "property": "Mössbauer parameters", "of": {"nucleus": "197Au"}, "method": {"name": "r²SCAN", "program": "dft", "known_error": "Those of linear gold(I) were 11 to 38% too small, and those of square-planar gold(III) up to 1.9 mm/s off, most of all where the measured one is near zero."}, "notes": ["Spin–orbit coupling is left out, which can move the gradients at and beside Pt and Au. In our tests it moved some heavy elements' by next to nothing, and Bi's in Bi₂Se₃ by over half.", "The line was fitted to shifts from −1.47 to +2.45 mm/s, so one outside that range may be further off."], "structure": {"cell": {"a": 11.088, "b": 15.576, "c": 4.501}, "sites": [["Ba", "4i", 0, 0.3501, 0], ["Ba", "8q", 0.1822, 0.1235, 0.5], ["Pt", "4e", 0.25, 0.25, 0], ["Au", "2a", 0, 0, 0], ["Au", "2c", 0.5, 0, 0.5]], "relaxed_in": "r²SCAN", "starting_structure": "a calculated one from the Alexandria database"}, "values": {"sites": {"Au1": {"isomer_shift_mm_per_s": null, "quadrupole_splitting_mm_per_s": 0.56, "Vzz_1e21_V_per_m2": 5.03, "asymmetry": 0.56, "Vzz_axis": "along a"}, "Au2": {"isomer_shift_mm_per_s": null, "quadrupole_splitting_mm_per_s": -3.15, "Vzz_1e21_V_per_m2": -29.4, "asymmetry": 0.21, "Vzz_axis": "along a"}}}, "ground_state": {"method": "r²SCAN", "program": "dft", "energy_above_hull_meV_per_atom": 69, "magnetic_order": "none"}, "notes_on_the_results": {"notes": ["The parameters are for atoms at rest. Velocities are for the γ ray of 77.3 keV. The splitting has the sign of eQVzz, for the ground level's tabulated quadrupole moment Q of +547 mb (Stone, IAEA, INDC(NDS)-0833, 2021). A site's number counts its element's sites in the structure's order.", "At Au1 the isomer shift comes out as +7.13 mm/s.", "At Au2 the isomer shift comes out as +7.29 mm/s.", "By Löwdin's projections in the DFT code, Au1's d orbitals hold 9.76 electrons, and dxy + dx²−y² − (dxz + dyz)/2 − dz² is 0.00, with z along the axis of Vzz; Au2's d orbitals hold 9.72 electrons, and dxy + dx²−y² − (dxz + dyz)/2 − dz² is −0.03, with z along the axis of Vzz. These counts move charge from anions to cations, so they compare only between sites with like neighbours, and to about 0.03 electron. A positive imbalance makes Vzz more positive, but uneven p orbitals, which aren't counted, often outweigh it.", "The isomer shift is against a source in Pt, from the density at the nucleus by a straight line that is fitted to the measured shifts of 12 sites. It misses those by nearly a fifth of their range, so the shift isn't given as a value."]}, "run_times": {"this_property": ["r²SCAN single point with electric field gradients (10 atoms, 1,080 k-points): 7.7 min on 4 vCPUs (Intel Xeon).", "r²SCAN single point with electric field gradients on a coarser k-mesh as a check (10 atoms, 480 k-points): 75 s on 4 vCPUs (Intel Xeon).", "r²SCAN single point (10 atoms, 288 k-points): 16 s on 16 vCPUs (AMD EPYC).", "Together these used 40 vCPU-minutes."]}}